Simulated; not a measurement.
{"formula": "Zn4Si2O7(OH)2·H2O", "space_group": "Imm2", "property": "relaxed structure and ground state", "method": {"name": "HSEsol", "program": "dft", "in_general": "The crystal is relaxed with density functional theory in a plane-wave PAW code, using HSEsol, a hybrid of PBEsol with a quarter of exact exchange at short range, with spin. DFT starts from a learned potential's guess (PET-MAD or PET-OMat) where that lies near the starting structure, and from the starting structure too where the guess goes far. A few collinear magnetic orders are tried wherever a moment survives, and the relaxation keeps the starting symmetry unless such an order lowers it. All this is at 0 K, for perfectly ordered crystals, without zero-point energy, spin–orbit coupling, a Hubbard U or long-range dispersion forces. Here r²SCAN relaxes each crystal first and searches its magnetic orders. HSEsol then relaxes it again on a coarser k-mesh, and its energy is corrected to the usual mesh by the change that r²SCAN shows between the two. In HSE06, where we tested it, that leaves an error of about 2 meV per atom in an insulator, and up to 20 in a metal. Where both functionals give a crystal no moments and a gap of over 0.15 eV, and r²SCAN shows that the coarser mesh displaces its structure, that is corrected in the same way.", "caveats": ["HSEsol keeps HSE06's screening length, which HSE06's authors chose partly by its agreement with 13 solids' measured band gaps, and this crystal may have been among them."]}, "notes": ["Its formula, as written here, counts as 2 formula units."], "structure": {"cell": {"a": 8.38, "b": 10.673, "c": 5.053}, "sites": [["Zn", "8e", 0.2031, 0.162, 0], ["H", "4c", 0.3781, 0, 0.1751], ["H", "4c", 0.4106, 0, 0.6504], ["Si", "4d", 0, 0.1465, 0.5071], ["O", "2a", 0, 0, 0.5945], ["O", "2b", 0, 0.5, 0.0284], ["O", "4c", 0.3044, 0, 0.0277], ["O", "4d", 0, 0.1645, 0.1902], ["O", "8e", 0.1601, 0.2063, 0.6344]], "relaxed_in": "HSEsol", "starting_structure": "a measured one from the Crystallography Open Database", "before_relaxation": {"space_group": "Imm2", "cell": {"a": 8.367, "b": 10.73, "c": 5.115}, "sites": [["Zn", "8e", 0.2047, 0.1613, 0], ["H", "4c", 0.374, 0, 0.1904], ["H", "4c", 0.4256, 0, 0.6432], ["Si", "4d", 0, 0.1465, 0.5076], ["O", "2a", 0, 0, 0.5912], ["O", "2b", 0, 0.5, 0.0195], ["O", "4c", 0.305, 0, 0.041], ["O", "4d", 0, 0.1669, 0.1938], ["O", "8e", 0.1602, 0.2055, 0.6362]]}}, "values": {"volume_Å3_per_atom": 11.3, "density_g_per_cm3": 3.54, "formation_energy_eV_per_atom": -1.887, "band_gap_eV": 5.19, "least_direct_gap_eV": 5.42, "magnetic_order": "none"}, "measured": ["Measured at an unlisted temperature: a = 8.367 Å, b = 10.730 Å and c = 5.115 Å (Zeitschrift für Kristallographie, 1977; COD 9008269). The relaxed volume is 1.6% smaller. In the measured cell, the relaxed fractional coordinates put every atom but H within 0.06 Å of its measured place, and every H within 0.14 Å. A measured place of H is often rough, above all where it was found with X-rays, which hardly see H and put it too near the atom that it is bonded to."], "notes_on_the_results": {"notes": ["Relaxed Zn₄Si₂O₇(OH)₂·H₂O (its formula unit is taken as Zn₂H₂SiO₅): space group Imm2, 20 atoms in the primitive cell, 11.30 Å³ per atom, 3.54 g/cm³", "Neighbours: Zn has 4 O (1 at 1.93, 2 at 1.94 and 1 at 1.95 Å) [ZnO₄ tetrahedron, angles 105 to 112°]. H1 and H2 have 1 O at 0.97 Å, and face 1 O at 2.06 to 2.10 Å (O–H···O 154 to 170°). Si has 4 O (1 at 1.61 and 3 at 1.62 Å) [SiO₄ tetrahedron, angles 106 to 113°]. O1 has 2 Si at 1.62 Å (148° apart). O2 has 2 H at 0.97 Å (101° apart). O3 has 1 H at 0.97 Å and 2 Zn at 1.93 Å (Zn–O–Zn 127°). O4 and O5 have 1 Si at 1.61 to 1.62 Å and 2 Zn at 1.94 to 1.95 Å. The shortest Zn–Si distance is 3.02 Å, Si–Si 3.13 Å and Zn–Zn 3.24 Å.", "Formation energy: −1.887 eV per atom, from hcp Zn (space group P6_3/mmc), H₂ molecules, Si (space group Fd-3m) and O₂ molecules.", "Magnetism: no moments.", "r²SCAN had relaxed the crystal to 11.49 Å³ per atom.", "Band gap (HSEsol): 5.19 eV, indirect, from a point near k = (0, 0.86, 0.4) to Γ. The least direct gap is 5.42 eV, at Γ. On this structure r²SCAN's gap is 3.90 eV, and its least direct gap is 4.09 eV. Here k is in the reciprocal axes of the conventional cell."]}, "run_times": {"this_calculation": ["r²SCAN single point, 3 runs (20 atoms): from 9 s (3×3×3 k-mesh) to 45 s (45 k-points, spin-polarised) on 4 vCPUs, summing to 73 s.", "r²SCAN relaxation (20 atoms, 45 k-points, 8 steps): 1.9 min on 4 vCPUs (Intel Xeon).", "r²SCAN relaxation (20 atoms, 192 k-points, 2 steps): 13 s on 16 vCPUs (AMD EPYC).", "HSEsol relaxation (20 atoms, 3×3×3 k-mesh, 5 steps): 2.5 min on 16 vCPUs (Intel Xeon).", "r²SCAN single point with band energies (20 atoms, 45 k-points, bands at 55 k-points): 7 s on 16 vCPUs (AMD EPYC).", "r²SCAN single point with band energies, 2 runs (20 atoms, 45 k-points): 15 s (bands at 15 k-points) and 17 s (bands at 24 k-points) on 4 vCPUs (AMD EPYC).", "HSEsol single point with band energies (20 atoms, 32 k-points, bands at 2 k-points): 32 s on 16 vCPUs (AMD EPYC).", "Together these used 68 vCPU-minutes."]}}